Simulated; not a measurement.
{"material": "amorphous Zr₀.₉Al₀.₁O₁.₉₅ on 4H-SiC", "family": "amorphous insulators on GaN and silicon carbide", "design": {"channel": "4H-SiC", "host": "Zr", "guest": "Al", "share": 0.1, "nitrogen": 0}, "what": "one cell of amorphous Zr₀.₉Al₀.₁O₁.₉₅", "formula": "Al4Zr31O68", "method": "Quenched from the melt with the learned potential PET-MAD, which also gave the vibrations, and relaxed with its cell in r²SCAN (our DFT code). The gap with vibrations is from one snapshot, so its difference from the gap at rest is noisy. A gap is at Γ. It passes over one filled level for every 20 anions, and up to as many empty ones that are spread over fewer than ten atoms. The optical permittivity is from r²SCAN in VASP.", "check_against_measurements": {"summary": "Barriers for holes were compared with 18 photoemission values from three groups, mostly of simple oxides on GaN. A change of insulator within one group's values was 0.63 eV off, against 1.03 eV for predicting no change, but among the metal oxides alone it was hardly better than predicting no change. Barriers for electrons failed the same check (1.6 eV off, no better than no change), and oxynitrides, the interface's own dipole and the other properties are unchecked.", "properties": {"barrier for holes": {"bar": "missed, with an error in a change of 0.63 eV, where 0.5 was allowed and predicting no change gives 1.03", "least_change_taken_as_resolved": "0.65 eV"}}, "failed": {"barrier for electrons": "an error in a change of 1.63 eV, against a bar of 0.50 and 1.60 for predicting no change"}}, "known_limit": "Against 12 measured cases on GaN and SiC, ten of this method's conduction edges were within about 0.8 eV, as often high as low. MgO's was about 3 eV too low, and that of an oxide of Al and Ti 1.5 eV too high. So a change in the barrier for electrons between insulators was no better than predicting none.", "caveats": ["By our own rule, a cell is partly crystallised if its cations' strongest Bragg peak is over half a perfect crystal's. Glassy ones have 0.15 to 0.4 of it, and some lie between.", "The hybrid's gaps of these glasses can miss those of real films by about 2 eV either way. Silica's is 9.9 eV against a measured 8.9 (Afanas'ev and Stesmans, 2000), and MgO's barriers on GaN are 2.3 eV for holes and 0.1 for electrons, against a measured 1.2 and 2.8 (Supardan and colleagues, 2019)."], "quench_ps": 14.1, "partly_crystallised": false, "density_g_cm3": 5.188, "optical_permittivity_zz": 4.362, "gap_ev": {"r2scan": 4.375, "hse06": 5.46, "dielectric_dependent_pbe0": 6.029, "dielectric_dependent_pbe0_with_vibrations": 5.649}, "cations": {"Al": {"anions_around": 4.75, "median_bond_angstrom": 1.783}, "Zr": {"anions_around": 6.645, "median_bond_angstrom": 2.126}}, "largest_force_left_ev_angstrom": 0.035, "structure_from_learned_potential": {"lattice_angstrom": [[10.897, 0.0, 0.0], [0.0, 10.897, 0.0], [0.0, 0.0, 10.897]], "sites_fractional": [["O", 0.1437, 0.1008, 0.5287], ["Zr", 0.235, 0.9842, 0.9157], ["Zr", 0.5048, 0.9278, 0.6206], ["O", 0.2434, 0.5676, 0.4537], ["Zr", 0.366, 0.9622, 0.2058], ["O", 0.1167, 0.3207, 0.602], ["O", 0.7251, 0.2807, 0.5039], ["Zr", 0.2553, 0.4581, 0.6303], ["O", 0.3652, 0.4225, 0.7898], ["O", 0.7797, 0.8721, 0.9848], ["Zr", 0.7356, 0.2175, 0.039], ["O", 0.6555, 0.5613, 0.8519], ["O", 0.8533, 0.3618, 0.7234], ["O", 0.0468, 0.6053, 0.2711], ["Zr", 0.731, 0.1977, 0.6745], ["Zr", 0.1038, 0.7419, 0.7675], ["O", 0.2505, 0.6281, 0.707], ["O", 0.1045, 0.4291, 0.11], ["Zr", 0.2113, 0.5116, 0.2769], ["O", 0.2512, 0.055, 0.3166], ["O", 0.8378, 0.5313, 0.1604], ["Zr", 0.6498, 0.1482, 0.3802], ["O", 0.4191, 0.569, 0.2721], ["O", 0.6512, 0.4969, 0.3482], ["O", 0.5034, 0.829, 0.2145], ["O", 0.8176, 0.9042, 0.5489], ["O", 0.6785, 0.2667, 0.2227], ["O", 0.3683, 0.0458, 0.5376], ["O", 0.9846, 0.6248, 0.6907], ["O", 0.5988, 0.3416, 0.7065], ["Zr", 0.0082, 0.5867, 0.068], ["Zr", 0.6457, 0.7673, 0.8693], ["Zr", 0.2712, 0.154, 0.6618], ["O", 0.2749, 0.8299, 0.8239], ["O", 0.6186, 0.0789, 0.5625], ["O", 0.4894, 0.0735, 0.3202], ["O", 0.9097, 0.1318, 0.6834], ["Zr", 0.7419, 0.7424, 0.5474], ["O", 0.0056, 0.2194, 0.2453], ["Zr", 0.5303, 0.4194, 0.8729], ["O", 0.627, 0.6764, 0.0572], ["O", 0.3011, 0.8138, 0.3351], ["O", 0.5134, 0.7587, 0.7323], ["O", 0.7705, 0.7366, 0.7306], ["O", 0.1104, 0.8861, 0.6406], ["Zr", 0.8331, 0.5471, 0.7474], ["Al", 0.3799, 0.2447, 0.0463], ["O", 0.05, 0.879, 0.4241], ["O", 0.5266, 0.8716, 0.9762], ["Zr", 0.0158, 0.2807, 0.7712], ["Zr", 0.5416, 0.4006, 0.216], ["O", 0.1376, 0.4164, 0.8015], ["Zr", 0.6703, 0.8849, 0.1459], ["Zr", 0.9558, 0.9329, 0.0297], ["O", 0.8683, 0.5768, 0.9364], ["Zr", 0.9698, 0.992, 0.5692], ["O", 0.3489, 0.8107, 0.5677], ["O", 0.2551, 0.5984, 0.1145], ["Zr", 0.5948, 0.4226, 0.5335], ["Zr", 0.3561, 0.2036, 0.3844], ["O", 0.7871, 0.7889, 0.2411], ["O", 0.7459, 0.0278, 0.2822], ["O", 0.9815, 0.9549, 0.2167], ["O", 0.7064, 0.1658, 0.8614], ["Zr", 0.8361, 0.5197, 0.3458], ["Zr", 0.4122, 0.7018, 0.0919], ["O", 0.4513, 0.54, 0.5581], ["O", 0.4254, 0.4277, 0.0419], ["Al", 0.37, 0.7104, 0.7787], ["O", 0.8773, 0.1119, 0.0894], ["Zr", 0.0486, 0.257, 0.4292], ["Zr", 0.2254, 0.9194, 0.4712], ["O", 0.0566, 0.8859, 0.8838], ["Al", 0.9023, 0.0857, 0.2615], ["Zr", 0.542, 0.0505, 0.9059], ["Zr", 0.2496, 0.4795, 0.9468], ["O", 0.2347, 0.2845, 0.9927], ["O", 0.1487, 0.1323, 0.7987], ["O", 0.3678, 0.0734, 0.0392], ["O", 0.5149, 0.3106, 0.3948], ["Zr", 0.4083, 0.6808, 0.4383], ["O", 0.0014, 0.7658, 0.1013], ["O", 0.6307, 0.0671, 0.0724], ["Zr", 0.9644, 0.7842, 0.2909], ["O", 0.1106, 0.0581, 0.0363], ["O", 0.5038, 0.2392, 0.939], ["O", 0.9452, 0.4021, 0.4211], ["O", 0.2096, 0.3295, 0.3491], ["Al", 0.7339, 0.5535, 0.0291], ["O", 0.9214, 0.1134, 0.4265], ["O", 0.6217, 0.953, 0.768], ["O", 0.9434, 0.287, 0.9468], ["O", 0.8714, 0.6784, 0.4291], ["O", 0.5719, 0.7941, 0.4913], ["O", 0.296, 0.8489, 0.074], ["O", 0.3841, 0.0491, 0.7819], ["Zr", 0.0655, 0.2374, 0.0722], ["O", 0.4012, 0.6265, 0.9163], ["O", 0.3498, 0.2933, 0.5686], ["O", 0.6622, 0.406, 0.0368], ["O", 0.4004, 0.2711, 0.2057], ["O", 0.7309, 0.5467, 0.578], ["O", 0.1182, 0.62, 0.9213]]}, "structure_after_r2scan": {"lattice_angstrom": [[11.19, -0.352, -0.152], [-0.352, 10.418, 0.06], [-0.152, 0.06, 11.062]], "sites_fractional": [["O", 0.146, 0.0965, 0.5239], ["Zr", 0.2359, 0.9377, 0.9511], ["Zr", 0.5077, 0.9332, 0.6044], ["O", 0.2325, 0.5825, 0.4418], ["Zr", 0.3875, 0.9479, 0.2254], ["O", 0.0652, 0.3526, 0.5714], ["O", 0.7329, 0.3309, 0.4837], ["Zr", 0.2407, 0.4529, 0.5814], ["O", 0.4099, 0.402, 0.8455], ["O", 0.765, 0.9173, 0.9651], ["Zr", 0.7281, 0.2108, 0.0816], ["O", 0.6516, 0.5657, 0.8608], ["O", 0.8265, 0.3586, 0.7417], ["O", 0.0864, 0.6332, 0.232], ["Zr", 0.7088, 0.1797, 0.7056], ["Zr", 0.1064, 0.725, 0.76], ["O", 0.2502, 0.5939, 0.7143], ["O", 0.0841, 0.4109, 0.1451], ["Zr", 0.2131, 0.5094, 0.2585], ["O", 0.2637, 0.0472, 0.3234], ["O", 0.8343, 0.5581, 0.1757], ["Zr", 0.6539, 0.1786, 0.3856], ["O", 0.4015, 0.5752, 0.2812], ["O", 0.6268, 0.5446, 0.3786], ["O", 0.5172, 0.8181, 0.2033], ["O", 0.8396, 0.8753, 0.554], ["O", 0.6763, 0.3287, 0.2405], ["O", 0.3653, 0.0461, 0.5595], ["O", 0.9919, 0.5793, 0.7068], ["O", 0.589, 0.3256, 0.7003], ["Zr", 0.0118, 0.5689, 0.0517], ["Zr", 0.6547, 0.7741, 0.8616], ["Zr", 0.2539, 0.1589, 0.6954], ["O", 0.2715, 0.8249, 0.8092], ["O", 0.6383, 0.0836, 0.5476], ["O", 0.4955, 0.0787, 0.3321], ["O", 0.8761, 0.1275, 0.6907], ["Zr", 0.7409, 0.7395, 0.4766], ["O", 0.0339, 0.1666, 0.24], ["Zr", 0.5766, 0.3796, 0.8835], ["O", 0.6713, 0.7124, 0.0483], ["O", 0.3171, 0.8177, 0.3485], ["O", 0.5215, 0.7745, 0.7252], ["O", 0.7997, 0.7566, 0.7721], ["O", 0.0987, 0.8592, 0.6169], ["Zr", 0.825, 0.5631, 0.7592], ["Al", 0.3652, 0.2299, 0.0769], ["O", 0.0552, 0.8735, 0.3734], ["O", 0.5119, 0.8653, 0.9602], ["Zr", 0.0004, 0.2963, 0.7433], ["Zr", 0.5207, 0.4341, 0.2471], ["O", 0.1973, 0.3428, 0.7534], ["Zr", 0.6867, 0.8787, 0.1439], ["Zr", 0.9441, 0.933, 0.9983], ["O", 0.8659, 0.5728, 0.9438], ["Zr", 0.9755, 0.0016, 0.5953], ["O", 0.3473, 0.7956, 0.5802], ["O", 0.2924, 0.5382, 0.0863], ["Zr", 0.5906, 0.44, 0.5504], ["Zr", 0.3538, 0.1973, 0.4063], ["O", 0.7574, 0.802, 0.3014], ["O", 0.7635, 0.1089, 0.2591], ["O", 0.8962, 0.9342, 0.1816], ["O", 0.6687, 0.1883, 0.8881], ["Zr", 0.8063, 0.4687, 0.3405], ["Zr", 0.4319, 0.6823, 0.0688], ["O", 0.4338, 0.532, 0.5592], ["O", 0.5483, 0.5146, 0.0879], ["Al", 0.3709, 0.7166, 0.7493], ["O", 0.8887, 0.1512, 0.0353], ["Zr", 0.0546, 0.2503, 0.4121], ["Zr", 0.2131, 0.9107, 0.4693], ["O", 0.058, 0.8642, 0.8742], ["Al", 0.9115, 0.063, 0.281], ["Zr", 0.5179, 0.0546, 0.927], ["Zr", 0.2608, 0.4688, 0.9031], ["O", 0.241, 0.2885, 0.005], ["O", 0.086, 0.1162, 0.7454], ["O", 0.3576, 0.0595, 0.0704], ["O", 0.513, 0.3115, 0.4182], ["Zr", 0.4125, 0.6815, 0.4392], ["O", 0.9778, 0.7612, 0.0787], ["O", 0.6114, 0.0501, 0.0939], ["Zr", 0.9516, 0.7565, 0.2696], ["O", 0.1058, 0.046, 0.0242], ["O", 0.5049, 0.2475, 0.0112], ["O", 0.9473, 0.3752, 0.3481], ["O", 0.2191, 0.3387, 0.3753], ["Al", 0.7322, 0.5558, 0.0404], ["O", 0.9244, 0.0969, 0.439], ["O", 0.5891, 0.0126, 0.7581], ["O", 0.0252, 0.3526, 0.9157], ["O", 0.8799, 0.6357, 0.411], ["O", 0.5664, 0.8047, 0.4809], ["O", 0.2984, 0.8212, 0.0845], ["O", 0.3435, 0.0736, 0.8369], ["Zr", 0.0644, 0.2363, 0.0607], ["O", 0.3952, 0.6387, 0.8975], ["O", 0.331, 0.2884, 0.5751], ["O", 0.7231, 0.3871, 0.0135], ["O", 0.3835, 0.2936, 0.2229], ["O", 0.7144, 0.5812, 0.6006], ["O", 0.1268, 0.6099, 0.9205]]}, "run_times": ["r²SCAN and HSE06 on the channel's crystal in our DFT code (8 atoms): 8 s on 16 vCPUs (Intel Xeon).", "melt, quench and vibrations of the glass with PET-MAD, 6 runs (103 atoms): 2,084 to 2,220 s each on 4 vCPUs (AMD EPYC).", "r²SCAN relaxation of the glass in our DFT code, 6 runs (103 atoms): 127 to 911 s each on 16 vCPUs (AMD EPYC, Intel Xeon).", "levels of the glass in our DFT code, once with HSE06 and twice with dielectric-dependent PBE0, 6 runs (103 atoms): 203 to 425 s each on 16 vCPUs (AMD EPYC, Intel Xeon).", "melt and quench of the insulator on the channel with PET-MAD, 10 runs (283 atoms): 1,356 to 1,946 s each on 16 vCPUs (AMD EPYC).", "r²SCAN relaxation of the stack in our DFT code, 10 runs (379 atoms): 182 to 670 s each on 16 vCPUs (AMD EPYC, Intel Xeon)."]}